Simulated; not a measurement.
{"film": "amorphous InGaZnO₄", "defect": "one N in place of an O", "series": "N atoms in place of O in amorphous InGaZnO₄, from site to site", "method": "Plane-wave PAW DFT in our DFT code, at the one k-point (¼, ¼, ¼) and at the film's own fixed lattice. r²SCAN found the structures, with the middle of a smooth cutoff at 330 eV in the searches and then at 540 eV. HSE06, DD-PBE0 and HISS are single points at those structures, at 510 eV. DD-PBE0 has 1/ε∞ = 0.276 of exact exchange, by the film's calculated ε∞, and HISS is a double range-separated hybrid. An even number of electrons was relaxed without spin, and then tested for a lower magnetic state in r²SCAN, but not in the hybrids. \"HSE06, relaxed\" is no single point, but has each structure converged again in HSE06. At each charge DFT relaxed starting structures about the site. Where a first round of those gave a form of the wanted sort, with an even number of electrons, a learned potential proposed more. The lowest form of that sort was taken, which needn't be the lowest in the cell. Where hops were searched, it then settled, step by step, into any lower minimum that it reaches with its charge kept, either over less than 0.2 eV or, if that minimum is no hop away, by a way no higher than its lowest hop. The film wasn't annealed about it. At −1 it's the ion N³⁻ at the chosen O's site, or within 2.5 Å of it. At 0 that N has one hole, and at +1 it's bonded to a neighbouring O, wherever the two then lie. A lone N with two holes, or one that is bonded to several O, wasn't searched. A single hole counts as trapped if two atoms have at least 0.45 of its spin in r²SCAN, by Hirshfeld's moments. r²SCAN tends to spread a hole, and to distort the film too little about it. It may find none where a hybrid would, and the hybrids' single points may bind one too weakly. That, or a missed form, would make the correlation energy U too low. A formation energy has the Fermi level at the same method's conduction edge, counts N from ½N₂ and O from ½O₂ at rest, and has Kumagai and Oba's correction for a charge's images. A level (q/q′) is the Fermi level at which those charges' lowest forms tie. Unless they say otherwise, levels are counted from the same method's conduction edge in the perfect cell, with its atoms at rest, so a positive one is in the band. The valence edge is that cell's highest filled level, and a level under it means that the holes would rather be in the band. Two charges' forms may lie at different places, and what is calculated from both then includes the energy of that move. The edges are from a 2×2×2 mesh through Γ. Electrons that spread over more than a quarter of the atoms are the band's, and give no value. Atoms' charges and spins, lengths and harmonic wavenumbers are r²SCAN's, the last with all but the defect's own atoms held. A free energy adds the ideal gases, those atoms' modes and an O₂'s spin states, less the chosen O's three modes for each O of the film that those atoms include or replace, and no other change in the film's vibrations or edges. To see whether the glass itself had relaxed, each of r²SCAN's forms was undone and relaxed, which can miss a gain. A form one hop away wasn't, and may include one. It's the end of a hop that was recorded, and others may end lower. In, Ga and Zn count as bonded to O, F or N within 2.65, 2.35 and 2.5 Å, and to Cl within 0.35 more. Two anions are bonded within 2.1 Å, or 2.3 with Cl. A metal's count of O leaves out an added O₂. Its bond to O is broken or made if it passes that length by 0.15 Å on both sides. Coordinates are in Å from the middle of the defect's anions, or from the O that has most of a lone hole, as are a form's distances to the chosen site and to other forms. The film's change leaves out any atom that is added or taken out, with its bonds.", "film's_making": "The film is modelled by 8 cubic, periodic and stoichiometric cells of 168 atoms, with no surface and no hydrogen of their own. A learned potential cooled each from a melt, at 10 K/ps from 1,900 to 700 K, at no pressure. r²SCAN relaxed the cells to zero pressure, though a cube keeps a shear stress of about 1 GPa, and aged them: it put a vacancy (neutral, and +2) or a proton at each O, or a hydride beside each metal atom, relaxed, undid that and relaxed again, and kept any form that was over 0.04 eV lower with no O–O or metal–metal bond. A wider search can still find lower ones. A sputtered or ALD film isn't made so, and its structure may differ.", "known_errors": "At 30 sites of ten such defects in three compositions, r²SCAN's search was repeated with up to twice the starts and other random shakes. Of their 55 forms, 51 kept their energy within 0.05 eV. The other four differed by 0.3 to 0.5 eV (20 to 35% of r²SCAN's mean gap), two each way, so a search can miss a lower form. In cells four times as large, relaxed again in r²SCAN at the lower cutoff and with no new search, 55 formation energies moved by 0.13 eV, and 39 levels by 0.12 (root mean squares; both about 9% of that gap). Those of charged added O, of two holes and of two trapped electrons moved by up to 0.5. At the same structures, 16 r²SCAN levels differed in VASP by 0.04 eV, and 47 formation energies by 0.08 (root mean squares; 3 and 6% of that gap). From each method's conduction edge, 27 two-electron levels of added O, and of N, F or Cl in an O's place, lay on average 0.60 eV higher in r²SCAN than in the RPA with G₀W₀'s edge, and 0.42 higher in HSE06 (20 and 14% of G₀W₀'s gap). DD-PBE0's and HISS's differed from the RPA's by 2 and 4% of it (root mean squares).", "lab_check": "No energy or level of this defect in an amorphous film was compared with a measurement, so those and their trends with composition are unchecked. In crystals, the enthalpies of making Zn₃N₂, GaN and InN from their metals' oxides and N₂, with O₂ given off, were compared with measured ones, at 298 K and with r²SCAN's harmonic modes. HSE06's were 8% too low (0.39 eV for each N; a root mean square), which misses our bar of 0.2 eV, DD-PBE0's 8%, r²SCAN's 6% and HISS's 3%. HSE06's changes between metals were off by 22% of the measured changes, within our bar of 50%. In crystalline ZnO, the (0/−1) level's depth under the conduction edge was compared with a measured optical threshold. HSE06's was 45% too shallow (0.95 eV), which misses our bar of 0.3 eV, r²SCAN's 72%, DD-PBE0's 30% and HISS's 27%, though a threshold can overstate a level's depth. There HSE06 puts most of the neutral form's hole on N, as is observed. The level's change between oxides is unchecked. HSE06's gap of amorphous InGaZnO₄ is 21% under measured ones, and DD-PBE0's and HISS's are 8 to 9% over.", "cell": {"atoms": "In24 Ga24 Zn24 O96", "side_Å": 12.92, "film's_density_g/cm³": 5.84}, "site": "cell 8, site 160 (InZn3), an O that was chosen at random, apart from its cell's others", "that_O_in_the_perfect_film": {"its_metals_(and_how_many_O_each_has)": "Zn at 1.92 Å (4 O), Zn at 1.95 Å (4 O), In at 2.09 Å (6 O), Zn at 2.22 Å (5 O)", "Bader_charge_e": -1.26, "electron's_potential_energy_over_the_mean_at_O_eV": 0.35, "atoms_within_3.5_Å_of_it_xyz": "O 0.00 0.00 0.00; Zn -1.78 0.03 0.70; Zn 0.11 0.35 -1.92; In 0.68 -1.78 0.85; Zn 0.54 2.15 -0.01; O -0.84 2.17 -1.36; O -1.81 -2.10 0.72; O 2.76 -1.11 0.48; O 2.06 -0.06 -2.26; O 1.67 1.94 1.69; O 1.23 -2.68 -1.13; O -1.82 1.00 2.38; O 0.38 -1.13 2.94; Ga 2.65 -1.53 -1.34; O -3.41 0.54 -0.06"}, "cell's_gap_eV": {"r²SCAN": 1.45, "HSE06": 2.57, "DD-PBE0": 3.51, "HISS": 3.45, "HSE06, relaxed": 2.63}, "calculated_static_permittivity_in_the_correction": 13.1, "charges": [{"charge": "+1", "starting_structures": "33", "it_is": "N bonded to an O", "bonds": ["O–N at 1.530 Å"], "its_anions": [{"atom": "O", "its_metals_(and_how_many_O_each_has)": "Zn at 2.07 Å (4 O), In at 2.17 Å (6 O), Zn at 2.46 Å (4 O)", "Bader_charge_e": -0.89}, {"atom": "N", "its_metals_(and_how_many_O_each_has)": "Zn at 1.89 Å (4 O), Zn at 1.93 Å (2 O), Zn at 1.96 Å (3 O)", "Bader_charge_e": -0.87}], "from_the_chosen_site_Å": 2.02, "film's_change": {"furthest_move": "O by 0.48 Å", "bonds_broken": "1 Zn–O"}, "atoms_within_3.5_Å_xyz": "O -0.39 0.55 -0.37; N 0.39 -0.55 0.37; Zn 1.63 0.71 1.04; Zn 1.22 -1.53 -1.07; Zn -0.94 -1.31 1.59; In -2.50 0.85 0.01; Zn -0.09 2.17 -1.62; O -0.03 -1.49 -2.52; O -2.73 -0.92 1.09; O -1.87 2.53 -1.08; O 1.21 2.50 1.96; O 3.17 1.28 -0.07", "its_own_atoms'_wavenumbers_cm⁻¹": [765, 634, 601, 414, 306, 183], "highest_filled_Kohn–Sham_level,_where_it's_over_the_valence_edge_and_lies_at_the_defect,_from_the_conduction_edge_eV": {"r²SCAN": -0.79, "HSE06": -1.83, "DD-PBE0": -2.77, "HISS": -2.71, "HSE06, relaxed": -1.75}, "formation_energy_eV": {"r²SCAN": 5.54, "HSE06": 5.67, "DD-PBE0": 6.11, "HISS": 6.26, "HSE06, relaxed": 5.69}, "of_which_the_images'_correction_in_r²SCAN_eV": 0.12, "to_add_for_a_free_energy_eV": {"against": "1 bar of N₂ and 0.2 bar of O₂"}}, {"charge": "0", "starting_structures": "7, of which 1 shared their charge with a band, or had no bond to hold it", "its_anions": [{"atom": "N", "its_metals_(and_how_many_O_each_has)": "Zn at 1.89 Å (3 O), Zn at 1.92 Å (3 O), In at 2.09 Å (5 O)", "Bader_charge_e": -1.1, "spin": 0.75}], "atoms_with_at_least_0.1_of_the_hole's_spin": [{"atom": "N", "its_metals_(and_how_many_O_each_has)": "Zn at 1.89 Å (3 O), Zn at 1.92 Å (3 O), In at 2.09 Å (5 O)", "Bader_charge_e": -1.1, "spin": 0.75, "is_the_defect's_own_atom": true}], "from_the_chosen_site_Å": 0.27, "film's_change": {"furthest_move": "Zn by 0.23 Å"}, "atoms_within_3.5_Å_xyz": "N 0.00 0.00 0.00; Zn -1.66 0.28 0.86; Zn 0.28 0.57 -1.82; In 0.85 -1.64 0.97; Zn 0.64 2.59 0.02; O -1.76 -1.92 0.86; O -0.71 2.42 -1.27; O 2.89 -0.86 0.57; O 1.45 -2.56 -1.04; O 2.23 0.15 -2.19; O 1.70 2.14 1.73; O 0.51 -0.90 3.08; O -1.77 1.19 2.55; Ga 2.80 -1.32 -1.25; O -3.30 0.79 0.11; Zn -2.41 -2.27 -0.93; O -0.86 0.32 -3.35; O -1.20 -2.22 -2.42", "formation_energy_eV": {"r²SCAN": 4.62, "HSE06": 4.71, "DD-PBE0": 4.72, "HISS": 4.78, "HSE06, relaxed": 4.7}}, {"charge": "−1", "starting_structures": "25", "it_is": "a nitride ion", "its_anions": [{"atom": "N", "its_metals_(and_how_many_O_each_has)": "Zn at 1.89 Å (2 O), Zn at 1.89 Å (3 O), Zn at 1.99 Å (4 O), In at 2.07 Å (5 O)", "Bader_charge_e": -1.47}], "from_the_chosen_site_Å": 0.09, "film's_change": {"furthest_move": "Zn by 0.43 Å", "bonds_broken": "1 Zn–O"}, "atoms_within_3.5_Å_xyz": "N 0.00 0.00 0.00; Zn 0.21 -0.05 -1.87; Zn -1.77 0.12 0.67; Zn 0.50 1.93 -0.01; In 0.67 -1.73 0.92; O -1.02 2.45 -1.09; O -1.86 -2.13 0.81; O 2.83 -1.17 0.54; O 1.68 1.96 1.80; O 2.20 -0.20 -2.29; O 1.31 -2.77 -1.10; O -1.90 0.99 2.47; O 0.39 -1.10 3.07; Ga 2.73 -1.62 -1.26", "its_own_atoms'_wavenumbers_cm⁻¹": [678, 624, 462], "highest_filled_Kohn–Sham_level,_where_it's_over_the_valence_edge_and_lies_at_the_defect,_from_the_conduction_edge_eV": {"r²SCAN": -0.47, "HSE06": -1.4, "DD-PBE0": -2.31, "HISS": -2.12, "HSE06, relaxed": -1.48}, "formation_energy_eV": {"r²SCAN": 4.37, "HSE06": 4.15, "DD-PBE0": 3.78, "HISS": 3.97, "HSE06, relaxed": 4.11}, "of_which_the_images'_correction_in_r²SCAN_eV": 0.12, "to_add_for_a_free_energy_eV": {"against": "1 bar of N₂ and 0.2 bar of O₂", "100 °C": -0.04}}], "between_the_charges'_forms_in_r²SCAN_Å": {"+1 and 0": 2.1, "+1 and −1": 2.0, "0 and −1": 0.3}, "levels_from_the_conduction_edge_eV": {"(+1/−1)": {"r²SCAN": -0.58, "HSE06": -0.76, "DD-PBE0": -1.16, "HISS": -1.15, "HSE06, relaxed": -0.79}, "(+1/0)": {"r²SCAN": -0.92, "HSE06": -0.96, "DD-PBE0": -1.39, "HISS": -1.48, "HSE06, relaxed": -0.99}, "(0/−1)": {"r²SCAN": -0.24, "HSE06": -0.56, "DD-PBE0": -0.94, "HISS": -0.82, "HSE06, relaxed": -0.59}}, "those_levels_over_the_valence_edge_eV": {"(+1/−1)": {"r²SCAN": 0.87, "HSE06": 1.81, "DD-PBE0": 2.35, "HISS": 2.31, "HSE06, relaxed": 1.84}, "(+1/0)": {"r²SCAN": 0.52, "HSE06": 1.61, "DD-PBE0": 2.12, "HISS": 1.98, "HSE06, relaxed": 1.64}, "(0/−1)": {"r²SCAN": 1.21, "HSE06": 2.01, "DD-PBE0": 2.57, "HISS": 2.64, "HSE06, relaxed": 2.04}}, "correlation_energy_U,_the_second_electron's_level_less_the_first's_eV": {"r²SCAN": 0.68, "HSE06": 0.4, "DD-PBE0": 0.45, "HISS": 0.66, "HSE06, relaxed": 0.4}, "stablest_of_these_charges_at_the_conduction_edge,_before_any_hop": {"r²SCAN": "−1", "HSE06": "−1", "DD-PBE0": "−1", "HISS": "−1", "HSE06, relaxed": "−1"}, "those_methods_agree_on_it": true, "formation_energy_of_this_site's_bare_vacancy,_before_any_settling_elsewhere,_by_charge_eV": {"+2": {"r²SCAN": 3.39, "HSE06": 3.71, "DD-PBE0": 4.58, "HISS": 4.86, "HSE06, relaxed": 3.72}, "0": {"r²SCAN": 3.49, "HSE06": 3.3, "DD-PBE0": 3.37, "HISS": 3.77, "HSE06, relaxed": 3.29}}, "energy_of_filling_it_from_½N₂,_with_electrons_at_the_conduction_edge_eV": {"from charge 0 to −1": {"r²SCAN": 0.88, "HSE06": 0.85, "DD-PBE0": 0.41, "HISS": 0.2, "HSE06, relaxed": 0.82}, "from charge +2 to −1": {"r²SCAN": 0.99, "HSE06": 0.45, "DD-PBE0": -0.8, "HISS": -0.89, "HSE06, relaxed": 0.39}}, "note_on_the_runs": "A run of rough relaxations has up to four, with the time of all and the steps of the longest.", "run_times": ["rough r²SCAN relaxations of a search, in our DFT code, 26 runs (168 atoms): 72 to 1,004 s each on 4 vCPUs (AMD EPYC, Intel Xeon).", "relaxations with a learned potential, and not DFT, 2 runs (168 atoms): 4 s each on one shared H100.", "r²SCAN relaxation and single point, in our DFT code, 3 runs (168 atoms): 238 to 404 s each on 8 vCPUs (AMD EPYC, Intel Xeon).", "single points in HSE06, DD-PBE0, HISS, with the search for lower states, in our DFT code, 3 runs (168 atoms): 43 to 99 s each on one H100.", "HSE06 relaxation and single point, in our DFT code, 3 runs (168 atoms): 24 to 48 s each on one H100.", "r²SCAN force constants by finite differences, in our DFT code, 3 runs (168 atoms): 247 to 515 s each on 8 vCPUs (AMD EPYC, Intel Xeon).", "the molecule N₂ in each method, with its modes, in our DFT code (2 atoms): 578 s on 8 vCPUs (Intel Xeon).", "the molecule O₂ in each method, in our DFT code (2 atoms): 231 s on 8 vCPUs (AMD EPYC).", "rough r²SCAN relaxations of a search, in our DFT code (168 atoms): 45 s on 8 vCPUs (AMD EPYC).", "r²SCAN relaxation and single point, in our DFT code (168 atoms): 18 s on one H100.", "single points in HSE06, DD-PBE0, HISS, with the search for lower states, in our DFT code (168 atoms): 57 s on one H200.", "HSE06 relaxation and single point, in our DFT code (168 atoms): 29 s on one H200.", "single points in r²SCAN, HSE06, DD-PBE0, HISS, with the search for lower states, in our DFT code (168 atoms): 133 s on one H100.", "single points in HSE06, with the search for lower states, in our DFT code (168 atoms): 36 s on one H200."]}